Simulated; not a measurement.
{"formula": "Sr2TiO3F2", "space_group": "P4/nmm", "property": "point defect", "of": {"defect": "Sr vacancy", "site": ["Sr", "2c", 0.25, 0.25, 0.3966]}, "method": {"name": "r²SCAN supercell at one k-point, searched from several starting structures in PBEsol, corrected for its size, and set against HSE06's band edges", "program": "VASP 6.6.1, with our DFT code for the band edges and the permittivity, and pydefect 0.10.1 for the correction", "known_error": "This sort of defect wasn't checked systematically, but donors' levels deeper than 0.1 eV were 0.4 eV from measured ones on average, and anion vacancies' 0.6 eV, and localised holes were up to 0.8 eV too deep; formation energies were 0.5 eV off for Schottky and Frenkel pairs, nearly all in halides, and a like calculation of neutral oxygen vacancies was 0.8 eV off."}, "notes": ["In such a compound of Ti, HSE06's gap may be too wide as well as too narrow, and the levels' depths err with it. The edges' error also passes into the formation energies of charged states, and of those with a shallow or localised carrier.", "The remaining notes are on the crystal's structure and ground state.", "The gap in r²SCAN is typically 20 to 30% too narrow, by our tests."], "caution": "Some of these results are doubtful; see the notes after them.", "values": {"host_band_gap_eV": 3.96, "stable_charges": [0, -1, -2], "further_charges_may_be_stable": true, "transition_levels": [{"charges": "0/-1", "above_valence_band_eV": null, "below_conduction_band_eV": null}, {"charges": "-1/-2", "above_valence_band_eV": 1.06, "below_conduction_band_eV": 2.9, "kind": "hole localised at the defect"}], "formation_energy_with_fermi_level_at_valence_band_top_eV": {"0": null, "-1": 2.69, "-2": 3.75}, "formation_energy_with_fermi_level_in_mid_gap_eV": -0.21, "growth_for_these_energies": {"favours_the_defect": "most", "chemical_potentials_from_elements_at_0_K_eV": {"Sr": -6.19}, "in_equilibrium_with": ["the phases into which the crystal would decompose, in its place", "O₂ gas at 1000 K and 1 bar", "solid SrTiO₃ from the Materials Project", "solid TiO₂ from the Materials Project"]}, "opposite_growth": {"chemical_potentials_from_elements_at_0_K_eV": {"Sr": -0.82}, "in_equilibrium_with": ["the phases into which the crystal would decompose, in its place", "solid SrTiO₃ from the Materials Project", "solid Ti₂O from the Materials Project", "solid Sr₄Ti₃O₁₀ from the Materials Project"], "adds_to_formation_energy_eV": 5.36}, "unpaired_electrons": {"-1": 1, "-2": 0}}, "structure": {"origin_choice": 2, "cell": {"a": 3.778, "c": 15.694}, "sites": [["Sr", "2c", 0.25, 0.25, 0.0967], ["Sr", "2c", 0.25, 0.25, 0.3966], ["Ti", "2c", 0.25, 0.25, 0.7372], ["O", "2c", 0.25, 0.25, 0.8484], ["O", "4f", 0.75, 0.25, 0.2948], ["F", "2a", 0.75, 0.25, 0], ["F", "2c", 0.25, 0.25, 0.5566]], "relaxed_in": "r²SCAN", "starting_structure": "a calculated one from the Materials Cloud three-dimensional crystals database, as copied in the data set Massive Atomic Diversity"}, "ground_state": {"method": "r²SCAN", "program": "our DFT code", "energy_above_hull_meV_per_atom": 75, "magnetic_order": "none"}, "notes_on_the_results": {"notes": ["Charges from +2 to −2 were calculated, in a supercell of 128 atoms whose images lie 10.7 Å apart. There, at one mean-value k-point, away from Γ, VASP relaxed 28 defect structures with PBEsol, and then, with r²SCAN, the best at each charge that the defect held. A relaxation stops, often at its first step in the second functional, once it is predicted to gain under 4 meV more in the first or 8 meV in the second, and that gain is counted. One that runs out of steps may have up to 50 meV left. The size correction (after Kumagai and Oba) uses a static permittivity of 10 to 22 by axis. Of two sites it is on the one that is lowest at a charge of −2, by 1.08 eV in PBEsol. Its other charges were started only there, and on another site its levels may differ.", "Aligned by the mean electrostatic potential, HSE06's valence-band top lies 0.73 eV below r²SCAN's, and its conduction-band bottom 0.52 eV above r²SCAN's, whose gap is 2.70 eV with the supercell's settings. Unless it is said below, a deep level stays put while those edges move, so its depth changes by that edge's shift.", "The level (0/−1) isn't given: a further hole may well be held like the one before it, but this method can't show how deeply. At the level (−1/−2) the hole is localised on and around one O (one with 1 Sr and 2 Ti neighbours). Its energy is taken from the orbital that it empties, in the distorted cell with that orbital filled, since r²SCAN would spread it out, and moves with the valence-band top from r²SCAN to HSE06. In our tests holes that spread this far over their neighbours came out 0.2 to 0.3 eV too deep in a cell of the usual size. It isn't known whether the defect can turn positive.", "At a charge of −2, its 4 nearest O (at first 2.47 Å away) move about 0.2 Å outwards, and its 5 nearest F (at first 2.51 to 2.77 Å away) move about 0.25 Å outwards. At a charge of −1 the defect has the localised hole. 32% of its orbital is on one O, with 46% in all on five more O nearby. The first O's 2 bonds to Ti, of 1.91 Å, lengthen by 0.05 Å, and its bond to Sr, of 2.50 Å, lengthens by 0.03 Å.", "At a charge of 0 it or the atoms near it can rearrange, but the best such structure that was found misses being stable by 0.29 eV where it comes nearest: its 4 nearest O (at first 2.47 Å away) move by up to 0.1 Å outwards and 0.4 Å inwards, and its 5 nearest F (at first 2.51 to 2.77 Å away) move about 0.25 Å outwards, and two O have formed a bond of 1.51 Å.", "These energies put the crystal 75 meV per atom above its competing phases of other formulas, so it is taken as level with them, which narrows the chemical potentials' range or fixes them.", "The following capture's numbers are only for information, and aren't settled, since the carrier is loosely trapped, and in GaN such a one's emission came out 0.8 eV too low. At a charge of −1 the defect can capture an electron from the conduction-band bottom, which frees 2.90 eV. The atoms then move, by 2.1 amu^½ Å in mass-weighted distance, and give 0.75 eV to phonons, so the emission peaks at 2.15 eV. Of that relaxation, 0.34 eV is the correction for the cell's size, mostly for the ions' polarisation beyond it. The motion and its forces are only those within the cell. By the forces that set off that motion, the phonons' mean energy is 63 meV, and so the Huang–Rhys factor is 12. That makes the band 0.51 eV wide at half its height in the cold, and 0.56 eV at 300 K. The two states' parabolas cross 1.6 eV up, which is the classical barrier to capture without light. Any error in HSE06's gap passes into these energies.", "At a charge of +2 and 0 at least one starting structure didn't settle, or rearranged the whole cell, and is left out. At a charge of 0 or above, the vacancy's holes can bond the anions around it in many ways. So further starting structures brought those anions together, or moved one towards the empty site. The most promising new structures, if any, were also relaxed in r²SCAN, and count where it finds them clearly lower. A still lower one isn't ruled out.", "These further numbers aren't settled. By r²SCAN's own states, at +2, 0, −1 and −2, without the trapped one, (0/−2) lies 0.42 eV above the valence-band top, and the metastable (0/−1) lies 0.54 eV above the valence-band top. A carrier in a wide orbital is counted from its band edge there, and moves with it from r²SCAN to HSE06. The energy of so spread a hole depends on the cell. At its one k-point, the perfect crystal's highest filled level lies 0.16 eV below the valence-band top.", "By this method a hole also traps itself in the perfect crystal, by 0.42 eV, so no more than the rest of its depth binds it to the defect.", "These numbers aren't settled, and are only for information. With the Fermi level at the valence-band top, the formation energy came out at 2.62 eV or less at a charge of 0. A bound isn't a run's energy, but that of the next charge with a weakly bound carrier added.", "With the Fermi level at the valence-band top, the formation energy is 3.39 eV at a charge of +2. By these runs that charge is never stable, and in a larger cell the defect may not keep it.", "F₂ and O₂ are taken as no richer than at 1000 K and 1 bar, and all else is at 0 K. With the Fermi level less than 2.08 eV below the conduction-band bottom its energy is below zero, so it would form until it had pushed the Fermi level back. No growth is in equilibrium with so unstable a crystal. Its own atoms' chemical potentials are on average 0.07 eV higher than those that are used, and one element's may be many times that, which would shift the formation energies, but not the levels."]}, "run_times": {"this_property": ["Our DFT code, r²SCAN single point (16 atoms, 36 k-points): 7 s on 4 vCPUs (AMD EPYC).", "Our DFT code, HSE06 single point with band energies (16 atoms, 36 k-points, bands at 2 k-points): 45 s on 16 vCPUs (AMD EPYC).", "Our DFT code, r²SCAN single point with band energies (16 atoms, 98 k-points, bands at 4 k-points): 12 s on 4 vCPUs (AMD EPYC).", "Our DFT code, r²SCAN DFPT Γ-point phonons, permittivity and Born charges with their ground state (16 atoms, 36 k-points, further k-points of its own for the field's response): 26 s on 16 vCPUs (AMD EPYC).", "pydefect, finite-size charge corrections, 30 runs: 2 to 11 s each on 4 vCPUs, summing to 2.1 min.", "Its runs, timed or not, include those on the perfect crystal, and any on an element, but not those behind its hull of competing phases."]}}